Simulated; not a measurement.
{"formula": "FeNi2Ir", "space_group": "Pmmn", "property": "magnetic ground state among collinear orders", "method": {"name": "r²SCAN", "program": "dft", "known_error": "On metals of V to Ni other than oxides and halides in our tests, it told rightly whether a magnet has a net moment or is an antiferromagnet in 82 of 96, made strong magnets' net moments 14% too large on average, and gave moments to 13 of 22 that have no magnetic order. Its competing phases and elements may have used any of our builds. Put on one zero, their energies agreed within 0.13 meV per atom in nine of ten, but about one magnetic run in fifty ended in another state."}, "notes": ["The moments are spins alone, and a site's is that within a sphere whose radius is about 0.4 of its atom's shortest bond.", "The values with spin–orbit coupling rest on a further run, with no atom moved and the spins started along c. All the others leave it out.", "The polarisation is averaged over about 0.1 eV.", "Moments that are too large can reverse the polarisation's sign, as they do in iron.", "r²SCAN puts the magnetic metals Cr, Fe and Co too low in energy beside many of their compounds, so one that has been made can seem unstable, most of all where that element is among its competing phases.", "In our tests r²SCAN made most magnetic metals' net moments too large, a few by over half. A weak moment can be several times too large, and even a large one may not be real.", "The magnetic orders were compared without spin–orbit coupling, which is strong on Ir, and can change which is lowest."], "caution": "Some of these results are doubtful; see the notes after them.", "structure": {"origin_choice": 2, "cell": {"a": 4.163, "b": 5.13, "c": 4.48}, "sites": [["Fe", "2a", 0.25, 0.25, 0.1696], ["Ni", "4e", 0.25, 0.0016, 0.6603], ["Ir", "2b", 0.25, 0.75, 0.1684]], "relaxed_in": "r²SCAN", "starting_structure": "a calculated one from the Alexandria database"}, "values": {"magnetic_order": "ferromagnetic", "kind_of_order_is_decided_in_this_method": true, "net_moment_μB_per_formula_unit": 5.38, "magnetisation_T": 1.31, "site_moments_μB": {"Fe": 3.17, "Ni": 0.85, "Ir": 0.78}, "spin_polarisation_at_fermi_level_percent": 15, "with_spin_orbit": {"sizes_of_spin_moments_μB": {"Fe": 3.16, "Ni": 0.84, "Ir": 0.73}, "net_spin_moment_μB_per_formula_unit": 5.31}, "without_it_on_the_same_k_points": {"sizes_of_spin_moments_μB": {"Fe": 3.17, "Ni": 0.85, "Ir": 0.77}, "net_spin_moment_μB_per_formula_unit": 5.4}, "list_of_orders": [{"order": "parallel spins", "energy_meV_per_magnetic_atom": 0}, {"order": "spins opposed in half of the Fe–Fe pairs at 3.64 Å, none at 4.16 Å and all at 5.13 Å", "energy_meV_per_magnetic_atom": 87}, {"order": "spins opposed in all of the Fe–Fe pairs at 3.64 Å, none at 4.16 Å and none at 5.13 Å", "energy_meV_per_magnetic_atom": 101}, {"order": "spins opposed in half of the Fe–Fe pairs at 3.64 Å, all at 4.16 Å and all at 5.13 Å", "energy_meV_per_magnetic_atom": 110}]}, "ground_state": {"method": "r²SCAN", "program": "dft", "energy_above_hull_meV_per_atom": 25}, "notes_on_the_results": {"notes": ["By their coarse meshes of k-points, the list's energies can be several meV off.", "This is the lowest state found from 12 collinear starts. The list's distances and energies, per Fe or Ni atom, are from rougher runs with fewer k-points, on the structure relaxed from parallel spins. With the two compared states relaxed and with the full k-points, the best other state lies 85 meV per Fe or Ni atom higher. The list leaves out further states, from +114 up."]}}